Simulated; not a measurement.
{"formula": "Pd3Sn", "space_group": "Pm-3m", "property": "lattice thermal conductivity", "of": {"temperature_K": 300}, "method": {"name": "the phonons' Boltzmann equation with three-phonon, four-phonon and isotope scattering but none by electrons, and wave-like tunnelling between branches, on forces from r²SCAN", "program": "The DFT code, phono3py 4.13 and FourPhonon 1.3, with our own scripts for the force constants", "known_error": "In our test on six metals, against the lattice's part in published calculations that have the electrons' scattering, three came within 15% and three were about 2 to 4 times too high, and four carbides and nitrides that we checked for their high values were 4 to 9 times too high."}, "notes": ["The conductivity is a mean over directions, for the perfect lattice as it is at 0 K, whether or not that survives to this temperature.", "The force constants were fitted to the forces in 72 randomly displaced supercells, without the long-range forces of Born charges, which need a gap.", "In r²SCAN the crystal has no gap, or one of under 0.1 eV. Heat that electrons carry, which is most of a good metal's, is left out, and so is their scattering of phonons. In our test, InAs, InSb and black phosphorus, whose calculated gaps are under 0.1 eV, came within 13% of their measured conductivities. Cu, TiC and θ-TaN came within 15% of the lattice's part in published calculations that have that scattering, but W was 4 times as high. Al was about 2 to 3.5 times as high as published even without it.", "The strongest bonds set the cubic forces' share, which says little of a loosely held atom.", "The carriers' medians are weighted by the heat that each mode carries, and that of the free path needn't be the product of the other two. These medians follow whichever modes still carry the heat, so more scattering can raise them.", "Branches are counted from the lowest at each wavevector.", "The phonons' mesh has 3,375 wavevectors, and a listed mode's share of the heat is that of all its equivalent wavevectors together. The modes nearest Γ also stand for the longer waves that the mesh misses, so their shares, and those of the lowest frequencies, depend on the mesh.", "Tunnelling between branches is in the conductivity, and is left out of the shares of the heat and of the medians. Tunnelling isn't calculated again for any figure in grains, with one isotope or without four-phonon scattering.", "The grains' walls are taken to scatter every phonon.", "The heat capacity and the diffusivity too are the vibrations' alone.", "The supercells' electrons are smeared by 0.2 eV, which weakens any anomaly that comes from the Fermi surface.", "Wavevectors q are in the reciprocal axes of the conventional cell.", "The values leave out spin–orbit coupling."], "caution": "The crystal's structure or ground state is in some doubt; see the notes after the results.", "values": {"conductivity_W_per_m_K": 3.6, "isotopically_pure_conductivity_W_per_m_K": 3.6, "conductivity_in_100_nm_grains_W_per_m_K": 3.1, "lattice_thermal_diffusivity_mm2_per_s": 1.4, "isochoric_heat_capacity_MJ_per_m3_K": 2.5, "heat_carriers": {"median_free_path_nm": 4.8, "median_speed_km_per_s": 2.0, "median_lifetime_ps": 2.3, "percent_of_heat_capacity_that_carries_half_the_heat": 4.9}, "frequency_below_which_heat_is_carried_cm-1": {"50%": 75, "90%": 140}, "percent_of_heat_by_frequency_cm-1": {"0 to 20": 5, "20 to 40": 17, "40 to 60": 16, "60 to 80": 15, "80 to 100": 14, "100 to 120": 12, "120 to 140": 10, "140 to 160": 6, "over 160": 4}, "percent_of_heat_by_branch": {"1": 17, "2": 18, "3": 30, "4": 4, "5": 5, "6": 7, "7 to 12": 19}, "modes_that_carry_the_most_heat": [{"branch": 3, "at": "q = (1/15, 0, 0)", "equivalent_wavevectors": 6, "frequency_cm-1": 24, "speed_km_per_s": 4.4, "lifetime_ps": 42, "percent_of_heat": 5.1}, {"branch": 3, "at": "q = (1/15, 1/15, 0)", "equivalent_wavevectors": 12, "frequency_cm-1": 36, "speed_km_per_s": 4.5, "lifetime_ps": 18, "percent_of_heat": 4.0}, {"branch": 3, "at": "q = (2/15, 1/15, 0)", "equivalent_wavevectors": 24, "frequency_cm-1": 55, "speed_km_per_s": 4.2, "lifetime_ps": 9.1, "percent_of_heat": 2.9}, {"branch": 3, "at": "q = (1/15, 1/15, 1/15)", "equivalent_wavevectors": 8, "frequency_cm-1": 45, "speed_km_per_s": 4.6, "lifetime_ps": 14, "percent_of_heat": 1.9}, {"branch": 3, "at": "q = (2/15, 1/15, 1/15)", "equivalent_wavevectors": 24, "frequency_cm-1": 62, "speed_km_per_s": 4.3, "lifetime_ps": 5.9, "percent_of_heat": 1.9}, {"branch": 1, "at": "q = (1/15, 1/15, 0)", "equivalent_wavevectors": 12, "frequency_cm-1": 16, "speed_km_per_s": 1.9, "lifetime_ps": 36, "percent_of_heat": 1.5}, {"branch": 3, "at": "q = (1/5, 1/15, 0)", "equivalent_wavevectors": 24, "frequency_cm-1": 76, "speed_km_per_s": 3.9, "lifetime_ps": 4.9, "percent_of_heat": 1.2}, {"branch": 2, "at": "q = (1/15, 1/15, 0)", "equivalent_wavevectors": 12, "frequency_cm-1": 20, "speed_km_per_s": 2.5, "lifetime_ps": 18, "percent_of_heat": 1.2}], "heat_capacity_weighted_anharmonic_linewidth_percent_of_frequency": 3.8, "cubic_forces_at_classical_thermal_displacements_percent_of_harmonic": 19, "four_phonon_percent_of_heat_carrying_phonons_scattering": 11, "tunnelling_percent_of_conductivity": 7}, "structure": {"cell": {"a": 4.002}, "sites": [["Pd", "3c", 0, 0.5, 0.5], ["Sn", "1a", 0, 0, 0]], "relaxed_in": "r²SCAN", "starting_structure": "a measured one from the Crystallography Open Database"}, "ground_state": {"method": "r²SCAN", "program": "dft", "energy_above_hull_meV_per_atom": 0, "magnetic_order": "none"}, "notes_on_the_results": {"notes": ["The conductivity would be 13% higher without four-phonon scattering, and 4% lower in the relaxation-time approximation.", "Our own correction for the longest sound waves, which phono3py's mesh samples poorly, gives 6% of the conductivity.", "A separate calculation of its harmonic spectrum, by frozen waves, found no imaginary mode at its own wavevectors.", "The remaining notes are on the crystal's structure and ground state.", "Learned potentials relaxed some other structures of this formula and put them higher, and DFT didn't calculate them, so one may still be lower.", "Spin–orbit coupling takes the ground state's density of states at the Fermi level from 0.21 to 0.16 per eV per atom."]}, "run_times": {"this_property": ["Drawing of randomly displaced supercells: 1 s on 4 vCPUs (Intel Xeon).", "r²SCAN single point, 68 runs: from 12 s (20 atoms, 60 k-points) to 2.1 min (32 atoms, 80 k-points) on 16 vCPUs, summing to 54 min.", "r²SCAN single point, 8 runs (16 atoms): from 37 s (4×4×4 k-mesh) to 68 s (75 k-points) on 4 vCPUs, summing to 6.8 min.", "phono3py and FourPhonon, phonon Boltzmann transport with three-phonon scattering and randomly sampled four-phonon processes, after a fit of force constants to given forces (4 atoms, 3,375 three-phonon q-points): 1.7 min on 16 vCPUs (Intel Xeon).", "Together these used 15 vCPU-hours."]}}